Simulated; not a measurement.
{"series": "On chlorides, heavier halides and chlorinated surfaces, a metal atom takes as many CH₃ as its valence", "what_changes": "the surface", "about": "These values are gathered from the members' own records, and the series may have further members that aren't given here. A pair of members is compared in the methods that have both. The methods disagree on it if two put it in opposite orders, each by more than any stated margin, and it's otherwise too close to tell if one is within that margin. Signs are counted likewise. A percentage is null where the mean size is within the margin. Agreement between methods doesn't show that they're right.", "quantities": [{"quantity": "the energy to take up the last ligand from its acid, in eV"}, {"quantity": "the energy for the atom to leave with its ligands, in eV"}, {"quantity": "the energy of the whole removal from this site, in eV"}, {"quantity": "the energy of the whole removal from the bulk crystal, in eV", "methods_and_checks": ["A model of a step in thermal atomic layer etching. Materials and reagents are varied systematically, so this pair needn't be a known or workable etch. Each value is the energy of its equation's right side less the left, so a large positive one is a very unfavourable step. What isn't in square brackets is a gas. Each gas is the one written molecule, though some would condense or form dimers, as those of Al and Ga do strongly. Plane-wave PAW DFT, with no zero-point terms. Learned potentials proposed the structures, r²SCAN+rVV10 converged them, and any other method is a single point on those. RPBE has no dispersion term, so can put a state that dispersion binds, as it does a large adsorbed molecule, far too high. This sort missed our check against the temperatures at which chlorosilanes and TiCl₄ begin to etch fluoride powders, which tests only an order. Over 17 cases, the energy of an atom's whole removal from one flat face in r²SCAN+rVV10 put 28 of 38 like pairs (74%) in the measured order, where the mark was 75% and chance gives 50%. Those cases rest on seven slabs, and no other ligand or sort of surface was tested. With two or more ligands on the atom, one search alone can miss a far lower form. "], "members": [{"member": "AgCl(100)", "note": "[Ag's share of the crystal] + CH₄ → Ag(CH₃) + HCl. It doesn't depend on the face. Its own record lists a doubt.", "r²SCAN+rVV10": 3.99, "HSE06-D3(BJ)": 3.95, "rev-vdW-DF2": 3.33, "RPBE": 2.39, "ωB97M-V": 4.01}, {"member": "CoCl₂(10-14)", "note": "[Co's share of the crystal] + 2 CH₄ → Co(CH₃)₂ + 2 HCl. It doesn't depend on the face. Its own record lists a doubt.", "r²SCAN+rVV10": 6.31, "HSE06-D3(BJ)": 6.35, "rev-vdW-DF2": 5.74, "RPBE": 4.6, "ωB97M-V": 6.37}, {"member": "CoCl₂(10-14) with one added CoCl₂ unit", "note": "[Co's share of the crystal] + 2 CH₄ → Co(CH₃)₂ + 2 HCl. It doesn't depend on the face.", "r²SCAN+rVV10": 6.31, "HSE06-D3(BJ)": 6.35, "rev-vdW-DF2": 5.74, "RPBE": 4.6, "ωB97M-V": 6.37}, {"member": "CuCl(110)", "note": "[Cu's share of the crystal] + CH₄ → Cu(CH₃) + HCl. It doesn't depend on the face. Its own record lists a doubt.", "r²SCAN+rVV10": 4.05, "HSE06-D3(BJ)": 4.07, "rev-vdW-DF2": 3.44, "RPBE": 2.62, "ωB97M-V": 3.9}, {"member": "CuCl₂(001)", "note": "[Cu's share of the crystal] + 2 CH₄ → Cu(CH₃)₂ + 2 HCl. It doesn't depend on the face. Its own record lists a doubt.", "r²SCAN+rVV10": 5.15, "HSE06-D3(BJ)": 5.2, "rev-vdW-DF2": 4.47, "RPBE": 3.47}, {"member": "CuI(110)", "note": "[Cu's share of the crystal] + CH₄ → Cu(CH₃) + HI. It doesn't depend on the face. Its own record lists a doubt.", "r²SCAN+rVV10": 4.54, "HSE06-D3(BJ)": 4.8, "rev-vdW-DF2": 3.94, "RPBE": 3.12, "ωB97M-V": 4.46}, {"member": "FeCl₂(10-14)", "note": "[Fe's share of the crystal] + 2 CH₄ → Fe(CH₃)₂ + 2 HCl. It doesn't depend on the face. Its own record lists a doubt.", "r²SCAN+rVV10": 6.42, "HSE06-D3(BJ)": 6.45, "rev-vdW-DF2": 5.96, "RPBE": 4.75}, {"member": "LaCl₃(10-10)", "note": "[La's share of the crystal] + 3 CH₄ → La(CH₃)₃ + 3 HCl. It doesn't depend on the face.", "r²SCAN+rVV10": 11.92, "HSE06-D3(BJ)": 11.9, "rev-vdW-DF2": 11.29, "RPBE": 9.55, "ωB97M-V": 12.16}, {"member": "MgCl₂(10-14)", "note": "[Mg's share of the crystal] + 2 CH₄ → Mg(CH₃)₂ + 2 HCl. It doesn't depend on the face.", "r²SCAN+rVV10": 7.4, "HSE06-D3(BJ)": 7.32, "rev-vdW-DF2": 6.81, "RPBE": 5.92, "ωB97M-V": 7.24}, {"member": "MnCl₂(10-14)", "note": "[Mn's share of the crystal] + 2 CH₄ → Mn(CH₃)₂ + 2 HCl. It doesn't depend on the face.", "r²SCAN+rVV10": 6.74, "HSE06-D3(BJ)": 6.73, "rev-vdW-DF2": 6.22, "RPBE": 5.13, "ωB97M-V": 6.79}, {"member": "NiCl₂(10-14)", "note": "[Ni's share of the crystal] + 2 CH₄ → Ni(CH₃)₂ + 2 HCl. In r²SCAN+rVV10 another spin of Ni(CH₃)₂ lies within 0.3 eV, which the other methods didn't calculate and may prefer. The Ni ion's spin changes, on which methods differ much. It doesn't depend on the face. Its own record lists a doubt.", "r²SCAN+rVV10": 6.26, "HSE06-D3(BJ)": 6.4, "rev-vdW-DF2": 4.94, "RPBE": 3.99, "ωB97M-V": 6.43}, {"member": "NiCl₂(10-14) with one added NiCl₂ unit", "note": "[Ni's share of the crystal] + 2 CH₄ → Ni(CH₃)₂ + 2 HCl. In r²SCAN+rVV10 another spin of Ni(CH₃)₂ lies within 0.3 eV, which the other methods didn't calculate and may prefer. The Ni ion's spin changes, on which methods differ much. It doesn't depend on the face.", "r²SCAN+rVV10": 6.26, "HSE06-D3(BJ)": 6.4, "rev-vdW-DF2": 4.94, "RPBE": 3.99, "ωB97M-V": 6.43}, {"member": "δ-ZnCl₂(100)", "note": "[Zn's share of the crystal] + 2 CH₄ → Zn(CH₃)₂ + 2 HCl. It doesn't depend on the face.", "r²SCAN+rVV10": 4.73, "HSE06-D3(BJ)": 4.69, "rev-vdW-DF2": 4.2, "RPBE": 3.36, "ωB97M-V": 4.62}], "agreement": {"margin": 0.03, "all methods but RPBE": {"on_each_member's_sign": {"agree": 13, "disagree": 0}, "on_each_pair's_order": {"agree": 70, "disagree": 6, "too_close_to_tell": 2}}, "all methods": {"on_each_member's_sign": {"agree": 13, "disagree": 0}, "on_each_pair's_order": {"agree": 70, "disagree": 6, "too_close_to_tell": 2}}, "HSE06-D3(BJ) against r²SCAN+rVV10": {"on_each_member's_sign": {"agree": 13, "disagree": 0}, "on_each_pair's_order": {"agree": 71, "disagree": 5, "too_close_to_tell": 2}, "mean_difference": 0.0408, "mean_absolute_difference_as_percent_of_the_mean_size": 1.1, "mean_absolute_difference_in_changes_between_members_as_percent_of_their_mean_size": 5.0}, "rev-vdW-DF2 against r²SCAN+rVV10": {"on_each_member's_sign": {"agree": 13, "disagree": 0}, "on_each_pair's_order": {"agree": 76, "disagree": 0, "too_close_to_tell": 2}, "mean_difference": -0.697, "mean_absolute_difference_as_percent_of_the_mean_size": 11.3, "mean_absolute_difference_in_changes_between_members_as_percent_of_their_mean_size": 12.6}, "ωB97M-V against r²SCAN+rVV10": {"on_each_member's_sign": {"agree": 11, "disagree": 0}, "on_each_pair's_order": {"agree": 48, "disagree": 5, "too_close_to_tell": 2}, "mean_difference": 0.0245, "mean_absolute_difference_as_percent_of_the_mean_size": 1.9, "mean_absolute_difference_in_changes_between_members_as_percent_of_their_mean_size": 7.1}, "RPBE against r²SCAN+rVV10": {"on_each_member's_sign": {"agree": 13, "disagree": 0}, "on_each_pair's_order": {"agree": 76, "disagree": 0, "too_close_to_tell": 2}, "mean_difference": -1.74, "mean_absolute_difference_as_percent_of_the_mean_size": 28.2, "mean_absolute_difference_in_changes_between_members_as_percent_of_their_mean_size": 18.1}}}]}